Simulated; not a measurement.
{"formula": "SrMnZr2N4", "space_group": "Cmcm", "property": "Bader charges", "method": {"name": "r²SCAN, with Bader's analysis of the density", "program": "our DFT code", "known_error": "In our tests on over 100 crystals, our DFT code's and VASP's mean charges of an element differed by 0.01 e in the median, and by about 0.3 e at most, in perchlorates, where our DFT code's match a calculation with all the electrons."}, "notes": ["Sites are numbered by element in the order of the structure's list, and are given only where an element's atoms differ by 0.05 e or more.", "A Bader charge is not an oxidation state: in a salt it's usually smaller, and in an alloy it also counts how the atoms share the space.", "Our own script averages the atoms' charges, and gives any maximum of the density on a bond between two like atoms of a non-metal or metalloid to those atoms.", "Electrons between the atoms, as in an electride, count as an atom's unless the density has a maximum there.", "The remaining notes are on the crystal's structure and ground state.", "r²SCAN can give a metal moments that are too large, or that the real one lacks, and can choose the wrong order."], "caution": "The crystal's structure or ground state is in some doubt; see the notes after the results.", "structure": {"cell": {"a": 3.311, "b": 11.251, "c": 11.435}, "sites": [["Sr", "4c", 0, 0.1001, 0.25], ["Mn", "4c", 0, 0.8322, 0.25], ["Zr", "8f", 0, 0.3664, 0.0475], ["N", "4a", 0, 0, 0], ["N", "4c", 0, 0.4239, 0.25], ["N", "8f", 0, 0.2599, 0.6051]], "relaxed_in": "r²SCAN", "starting_structure": "a calculated one from the Alexandria database"}, "values": {"mean_charges_e": {"Sr": 1.46, "Mn": 1.15, "Zr": 2.26, "N": -1.78}, "charges_of_unlike_sites_e": {"N1": -1.85, "N2": -1.74, "N3": -1.77}, "mean_basin_volumes_Å3": {"Sr": 16.3, "Mn": 9.6, "Zr": 11.3, "N": 14.5}}, "ground_state": {"method": "r²SCAN", "program": "our DFT code", "energy_above_hull_meV_per_atom": 2, "magnetic_order": "antiferromagnetic"}, "notes_on_the_results": {"notes": ["The remaining notes are on the crystal's structure and ground state.", "In its magnetic order, a distortion shifts atoms by up to 0.02 Å, which is averaged out in the structure that is given.", "The ground state's bands, in r²SCAN, touch or overlap only slightly, and that functional can close a real gap."]}, "run_times": {"this_property": ["Our DFT code, r²SCAN single point with Bader charges (32 atoms, 288 k-points, spin-polarised): 2.7 min on 16 vCPUs (Intel Xeon)."]}}